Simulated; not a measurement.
{"formula": "Cs3NdBi2Te6", "space_group": "C2/m", "property": "band gap", "method": {"name": "HSE06, without phonons or spin–orbit coupling, but for the values that name the coupling", "program": "Our DFT code (and our DFT code for the ground state's spin–orbit coupling)", "known_error": "In our tests on 56 compounds of Tl, Pb or Bi, HSE06 without spin–orbit coupling missed the measured gap by 0.5 eV on average, and was usually too wide."}, "notes": ["Real 4f levels can lie within the gap, and absorb light below it.", "In our tests on 16 gaps under 4 eV, HSE06 with the coupling was 0.2 eV narrower than measured on average, and it can be 1 eV narrower in an ionic crystal.", "Coordinates of k are in the reciprocal axes of the conventional cell.", "The remaining notes are on the crystal's structure and ground state.", "Nd is calculated as trivalent, with its 4f electrons held in the core, so their moment and levels are left out. Its PAW file is pslibrary's, regenerated with an added f projector that was set by agreement with VASP."], "structure": {"cell": {"a": 7.981, "b": 13.824, "c": 9.256, "beta": 106.71}, "sites": [["Cs", "2a", 0, 0, 0], ["Cs", "4g", 0, 0.3348, 0], ["Nd", "2d", 0, 0.5, 0.5], ["Bi", "4h", 0, 0.1668, 0.5], ["Te", "4i", 0.2281, 0, 0.6946], ["Te", "8j", 0.2336, 0.3316, 0.6955]], "relaxed_in": "r²SCAN+rVV10", "starting_structure": "a calculated one from the Alexandria database"}, "values": {"band_gap_eV": 2.31, "gap_type": "indirect", "valence_top_at": "zone-boundary point k = (0, 1, 0.5)", "conduction_bottom_at": "zone-boundary point k = (0, 0, 0.5)", "least_direct_gap_eV": 2.41, "least_direct_gap_at": "zone-boundary point k = (0, 0, 0.5)", "band_gap_with_spin_orbit_eV": 1.58, "least_direct_gap_with_spin_orbit_eV": 1.72}, "ground_state": {"method": "r²SCAN+rVV10", "program": "Our DFT code, and our DFT code for spin–orbit coupling", "energy_above_hull_meV_per_atom": 6, "band_gap_eV": 2.06, "band_gap_with_spin_orbit_eV": 1.34, "magnetic_order_without_4f_moments": "none"}, "notes_on_the_results": {"notes": ["The gap with spin–orbit coupling is HSE06's, less the 0.73 eV that the coupling takes from the gap in r²SCAN+rVV10 on this structure. That is only an estimate. The least direct gap with it is estimated in the same way. HSE06 itself wasn't run with the coupling, which the build that ran it can't add with 4f electrons in the core.", "The remaining notes are on the crystal's structure and ground state.", "The earlier builds can't add it with PAW files that hold 4f electrons in the core. The two runs' gaps are 1.34 eV with the coupling and 2.07 eV without it, and the gap that is given adds that change to the ground state's own."]}, "run_times": {"this_property": ["Our DFT code, HSE06 single point with band energies (12 atoms, 3×3×3 k-mesh, bands at 7 k-points): 5.4 min on 16 vCPUs (Intel Xeon)."]}}